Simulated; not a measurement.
{"formula": "BaZrF6", "space_group": "Cmme", "property": "large polarons", "method": {"name": "r²SCAN, by Fröhlich's model and Feynman's solution of it, from the band masses, the Born charges and the vibrations at Γ", "program": "dft", "known_error": "In our tests on six simple semiconductors and halides, the electrons' coupling lay within 20% of the value that follows from measurements in five (listed by Devreese, arXiv:cond-mat/0004497) and was half of it in CuCl (whose measured phonon we took from memory), and holes, edges of d or f bands and compounds of Pb, Bi or Po weren't tested."}, "notes": ["Masses are in electron masses, at the polar phonons' energy from each band edge, and α is the Fröhlich coupling. The model leaves out short-range forces, which can trap a carrier whatever its α.", "Here k is in the reciprocal vectors of the cell that is given.", "The remaining notes are on the crystal's structure and ground state.", "A real form can lie above another if it is made at high pressure or temperature. DFT can also misrank two forms, as r²SCAN puts rutile above anatase, and hcp Co above bcc.", "The gap of a halide in r²SCAN is typically 25 to 35% too narrow, by our tests."], "caution": "Some of these results are doubtful; see the notes after them.", "structure": {"cell": {"a": 7.626, "b": 11.514, "c": 5.464}, "sites": [["Ba", "4g", 0, 0.25, 0.4377], ["Zr", "4a", 0.25, 0, 0], ["F", "8m", 0, 0.0658, 0.1586], ["F", "16o", 0.1924, 0.1265, 0.7518]], "relaxed_in": "r²SCAN", "starting_structure": "a measured one from the Crystallography Open Database"}, "values": {"electron_frohlich_coupling": null, "electron_polaron_binding_meV": null, "electron_polaron_mass_m_e": null, "hole_frohlich_coupling": null, "hole_polaron_binding_meV": null, "hole_polaron_mass_m_e": null, "mean_longitudinal_polar_phonon_meV": null}, "ground_state": {"method": "r²SCAN", "program": "dft", "energy_above_hull_meV_per_atom": 9, "magnetic_order": "none"}, "notes_on_the_results": {"notes": ["A vibration at Γ is too near zero to tell whether the crystal would distort. It lies at 10i cm⁻¹, and its kinetic energy is 95% F.", "ε∞ is 2.45. What follows is for the undistorted crystal, and leaves out any vibration that stays imaginary with the long wave's own field. By the others, 1/ε∞ − 1/ε₀, as a mean over directions, is 0.311. The longitudinal polar modes that screen most lie between 22 and 73 meV. One mean stands for them only roughly. Of all this, only ε∞ counts as a value.", "Electrons, at the zone-boundary point k = (0, 1, 0): the conductivity mass is 8.8, and α uses ⟨√m⟩² = 9.6. Summed over the polar modes, α is 17.20, and with a mean phonon of 46 meV the length √(ħ/2mω) is 2.9 Å. The polaron is bound by 1570 meV, and its mass is 16000. By direction and band, the masses run from about 6.8 to 25 or more, so one mass stands for them only roughly. The polaron's binding and mass are unsure, since so strongly coupled a carrier may well trap itself and hop, which a large polaron's model doesn't describe. None of these numbers for the electrons counts as a value, since the crystal may distort.", "Holes, at Γ: the conductivity mass is 2.3, and α uses ⟨√m⟩² = 3.2. Summed over the polar modes, α is 9.84, and with a mean phonon of 46 meV the length √(ħ/2mω) is 5.1 Å. The polaron is bound by 602 meV, and its mass is 1900. With the band's anisotropy, the coupling is taken to add to the polaron's mass as α = 15.13 would in a round band. By direction and band, the masses run from about 0.77 to 12 or more, so one mass stands for them only roughly. The polaron's binding and mass are unsure, since so strongly coupled a carrier may well trap itself and hop, which a large polaron's model doesn't describe. None of these numbers for the holes counts as a value, since the crystal may distort, and since in r²SCAN another valley at the zone-boundary point k = (0, 1, 0.5), or a flat stretch of the band, lies within 0.05 eV of their edge, and the model leaves that out.", "The remaining notes are on the crystal's structure and ground state.", "The crystal lies 9 meV per atom above another structure of this formula, a measured one (COD 2106543) in space group P2_1/c."]}, "run_times": {"this_property": ["r²SCAN DFPT Γ-point phonons, permittivity and Born charges with their ground state (16 atoms, 48 k-points, further k-points of its own for the field's response): 29 s on 16 vCPUs (AMD EPYC).", "r²SCAN single point with band energies, 2 runs (16 atoms, 48 k-points, bands at 56 k-points): 8 to 9 s each on 16 vCPUs (AMD EPYC).", "r²SCAN single point with band energies, 3 runs (16 atoms, 48 k-points, bands at 11 k-points): 10 to 12 s each on 4 vCPUs (AMD EPYC), summing to 33 s.", "Together these used 14 vCPU-minutes."]}}